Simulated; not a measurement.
{"formula": "LaRhAs", "space_group": "P6_3/mmc", "property": "electric field gradients and quadrupole couplings", "method": {"name": "r²SCAN", "program": "dft", "known_error": "In our tests on 74 crystals, 83 quadrupole couplings of various elements lay typically 10% from the measured ones, and within 25% four times in five, though small ones can be far off."}, "notes": ["The gradients are for atoms at rest. Vzz is the tensor's principal value of largest size. A coupling is the size of eQVzz/h, for the isotope's tabulated quadrupole moment Q (Stone, IAEA, INDC(NDS)-0833, 2021)."], "caution": "Some of these results are doubtful; see the notes after them.", "values": {"sites": {"La": {"Vzz_1e21_V_per_m2": -4.68, "asymmetry": 0.0, "isotope": "139La", "quadrupole_coupling_size_MHz": 23.3, "highest_NQR_line_MHz": 4.99}, "Rh": {"Vzz_1e21_V_per_m2": 8.19, "asymmetry": 0.0}, "As": {"Vzz_1e21_V_per_m2": -4.87, "asymmetry": 0.0, "Vzz_axis": "along c", "isotope": "75As", "quadrupole_coupling_size_MHz": 36.6, "highest_NQR_line_MHz": 18.3}}}, "structure": {"cell": {"a": 4.266, "c": 8.389}, "sites": [["La", "2a", 0, 0, 0], ["Rh", "2c", "1/3", "2/3", 0.25], ["As", "2d", "1/3", "2/3", 0.75]], "relaxed_in": "r²SCAN", "starting_structure": "a calculated one from the Alexandria database"}, "ground_state": {"method": "r²SCAN", "program": "dft", "energy_above_hull_meV_per_atom": 23, "magnetic_order": "none"}, "notes_on_the_results": {"notes": ["At As, a coarser mesh of k-points changes the gradient by 6%.", "By Löwdin's projections, As's p orbital along the axis of Vzz holds 1.34 electrons, and the two across it 1.21 each on average. These counts move charge from anions to cations, so they compare only between sites with like neighbours, and to about 0.03 electron. In our tests an imbalance of under 0.2 electron followed the gradient poorly.", "At La and Rh, a coarser mesh of k-points may change the gradient by up to a quarter, or by 0.04 × 10²¹ V/m² where it is small.", "The remaining notes are on the crystal's structure and ground state.", "The crystal lies 23 meV per atom above another structure of this formula, a measured one (COD 1532308) in space group I4_1md."]}, "run_times": {"this_property": ["r²SCAN single point with electric field gradients, 2 runs (6 atoms): 25 s (1,800 k-points) and 41 s (3,610 k-points) on 4 vCPUs (Intel Xeon).", "r²SCAN single point (6 atoms, 864 k-points): 29 s on 4 vCPUs (Intel Xeon).", "Together these used 6.3 vCPU-minutes."]}}